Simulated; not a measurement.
{"formula": "Y3FeC4", "space_group": "Immm", "property": "Bader charges", "method": {"name": "r²SCAN, with Bader's analysis of the density", "program": "our DFT code", "known_error": "In our tests on over 100 crystals, our DFT code's and VASP's mean charges of an element differed by 0.01 e in the median, and by about 0.3 e at most, in perchlorates, where our DFT code's match a calculation with all the electrons."}, "notes": ["A Bader charge is not an oxidation state: in a salt it's usually smaller, and in an alloy it also counts how the atoms share the space.", "Our own script averages the atoms' charges, and gives any maximum of the density on a bond between two like atoms of a non-metal or metalloid to those atoms.", "Electrons between the atoms, as in an electride, count as an atom's unless the density has a maximum there.", "The remaining notes are on the crystal's structure and ground state.", "r²SCAN puts the magnetic metals Cr, Fe and Co too low in energy beside many of their compounds, so one that has been made can seem unstable, most of all where that element is among its competing phases.", "r²SCAN can give a metal moments that are too large, or that the real one lacks, and can choose the wrong order."], "structure": {"cell": {"a": 3.771, "b": 4.562, "c": 12.834}, "sites": [["Y", "2a", 0, 0, 0], ["Y", "4j", 0.5, 0, 0.3141], ["Fe", "2c", 0.5, 0.5, 0], ["C", "8l", 0, 0.3413, 0.3778]], "relaxed_in": "r²SCAN", "starting_structure": "a calculated one from the Alexandria database"}, "values": {"mean_charges_e": {"Y": 1.69, "Fe": 0.25, "C": -1.33}, "mean_basin_volumes_Å3": {"Y": 14.1, "Fe": 13.9, "C": 13.5}}, "ground_state": {"method": "r²SCAN", "program": "our DFT code", "energy_above_hull_meV_per_atom": 120, "magnetic_order": "antiferromagnetic"}, "run_times": {"this_property": ["Our DFT code, r²SCAN single point with Bader charges (16 atoms, 441 k-points, spin-polarised): 38 s on 16 vCPUs (Intel Xeon)."]}}